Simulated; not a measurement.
{"formula": "La3In", "space_group": "Pm-3m", "property": "magnetic ground state among collinear orders", "method": {"name": "r²SCAN", "program": "dft", "known_error": "On metals with no moment on V to Ni or in an f shell in our tests, it told rightly whether a magnet has a net moment or is an antiferromagnet in 4 of 7, gave moments to 7 of 18 that have no magnetic order, and made weak magnets' moments several times too large."}, "notes": ["The moments are spins alone, and a site's is that within a sphere whose radius is about 0.4 of its atom's shortest bond.", "The polarisation is averaged over about 0.1 eV.", "A real form can lie above another if it is made at high pressure or temperature. DFT can also misrank two forms, as r²SCAN puts rutile above anatase, and hcp Co above bcc."], "caution": "Some of these results are doubtful; see the notes after them.", "values": {"magnetic_order": "ferromagnetic", "kind_of_order_is_decided_in_this_method": false, "net_moment_μB_per_formula_unit": 0.93, "magnetisation_T": 0.083, "site_moments_μB": {"La": 0.2}, "spin_polarisation_at_fermi_level_percent": 16, "list_of_orders": [{"order": "parallel spins", "energy_meV_per_magnetic_atom": 0}, {"order": "no moments", "energy_meV_per_magnetic_atom": 0.8}, {"order": "spins opposed in 1/3 of the La–La pairs at 5.08 Å (0.2 μB on only 1/3 of the La)", "energy_meV_per_magnetic_atom": 2.6}]}, "structure": {"cell": {"a": 5.081}, "sites": [["La", "3c", 0, 0.5, 0.5], ["In", "1a", 0, 0, 0]], "relaxed_in": "r²SCAN", "starting_structure": "a measured one from the Crystallography Open Database"}, "ground_state": {"method": "r²SCAN", "program": "dft", "energy_above_hull_meV_per_atom": 6}, "notes_on_the_results": {"notes": ["By their coarse meshes of k-points, the list's energies can be several meV off.", "The crystal lies 6 meV per atom above another structure of this formula, one built by analogy with a form of Pr₃In, in space group P6_3/mmc.", "The magnetic order is undecided, since the lowest states are too close to rank with confidence. One of them has opposed spins and no net moment, and the values are for another. DFT often gives a metal weak moments that the real one lacks, so this one's may not be real.", "This is the lowest state found from six collinear starts. The list's distances and energies, per La, are from rougher runs with fewer k-points, on the structure relaxed from parallel spins. With the full k-points, and relaxed only where that promised a gain, the best other state lies 1.3 meV per La higher."]}}